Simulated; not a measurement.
{"formula": "Pd6Si", "space_group": "Cmcm", "property": "relaxed structure and formation energy", "method": {"name": "r²SCAN", "program": "dft", "known_error": "On alloys and other crystals with few anions or none in our tests, it missed measured formation enthalpies by 0.05 eV per atom and volumes by 1.5% on average. Its competing phases and elements may have used any of our builds. Put on one zero, their energies agreed within 0.13 meV per atom in nine of ten, but about one magnetic run in fifty ended in another state."}, "notes": ["A learned potential took the relaxation's first steps, and DFT finished it. No distortion of lower symmetry was looked for, except any that an order of spins or orbitals brings, so the crystal may be unstable against one.", "The hull is built from a list of measured and predicted phases of these elements, in the same method. Most of those were relaxed by a learned potential and then loosely by DFT, which in a few left the potential's cell as it was.", "In our tests the cohesive energies of 22 transition metals missed by 0.4 eV per atom on average, and a compound carries its elements' errors in proportion.", "The states at the Fermi level are averaged over about 0.1 eV.", "A label such as Pd1 counts that element's sites, in the structure's order.", "The formation energy is relative to fcc Pd (ferromagnetic in r²SCAN, unlike the real metal; the moments lower that metal by about 10 meV per Pd atom) and diamond Si.", "Our list of phases has no other structure of this formula, so none was compared."], "caution": "Some of these results are doubtful; see the notes after them.", "values": {"formation_energy_eV_per_atom": -0.311, "energy_above_hull_meV_per_atom": 44, "cohesive_energy_eV_per_atom": 4.49, "band_gap_eV": 0.0, "states_at_fermi_level_per_eV_per_atom": 0.45, "unenhanced_sommerfeld_coefficient_mJ_per_K2_per_mol_of_atoms": 1.06, "density_g_per_cm3": 10.71, "volume_Å3_per_atom": 14.76, "magnetic_order": "none", "dimensions_of_bonding": 3, "is_polar": false, "nearest_neighbours_Å": {"Pd–Si": 2.41}, "neighbours": {"Pd1": "2 Si at 2.53 Å and 9 Pd at 2.72 to 2.82 Å", "Pd2": "1 Si at 2.44 Å and 10 Pd at 2.58 to 2.99 Å", "Pd3": "2 Si at 2.41 and 2.77 Å and 9 Pd at 2.69 to 2.99 Å", "Si": "10 Pd at 2.41 to 2.77 Å"}, "lowest_mixture_of_other_formulas": [{"formula": "Pd9Si2", "space_group": "Pnma", "share_of_atoms": 0.786, "formation_energy_eV_per_atom": -0.451, "structure_is_from": "the Materials Project"}, {"formula": "Pd", "share_of_atoms": 0.214}], "energy_above_that_mixture_meV_per_atom": 44}, "structure": {"cell": {"a": 7.686, "b": 6.396, "c": 8.407}, "sites": [["Pd", "8e", 0.1813, 0, 0], ["Pd", "8f", 0, 0.3422, 0.0953], ["Pd", "8g", 0.175, 0.7065, 0.25], ["Si", "4c", 0, 0.0201, 0.25]], "relaxed_in": "r²SCAN", "before_relaxation": {"source": "a calculated one from the Alexandria database", "space_group": "Cmcm", "cell": {"a": 7.762, "b": 6.437, "c": 8.517}, "sites": [["Pd", "8e", 0.1811, 0, 0], ["Pd", "8f", 0, 0.3427, 0.0957], ["Pd", "8g", 0.1754, 0.7063, 0.25], ["Si", "4c", 0, 0.0205, 0.25]]}}, "notes_on_the_results": {"notes": ["In a separate calculation of its elastic constants at 0 K, a strain lowered the structure's energy, so it came out mechanically unstable. These values are for it undistorted.", "The relaxed crystal is itself among the listed phases, one from Alexandria.", "No lower state came from starting with parallel spins."]}, "run_times": {"relaxation_and_ground_state": ["The learned potential PET-MAD, first guess at the structure, which DFT may not use (14 atoms): 15 s on 4 vCPUs (AMD EPYC).", "r²SCAN single point, 4 runs (14 atoms): from 15 s (144 k-points, light settings) to 31 s (144 k-points, spin-polarised, light settings) on 4 vCPUs (AMD EPYC), summing to 91 s.", "r²SCAN single point (14 atoms, 500 k-points): 14 s on 16 vCPUs (AMD EPYC).", "r²SCAN relaxation (14 atoms, 192 k-points, 6 steps): 13 s on 16 vCPUs (AMD EPYC).", "r²SCAN single point with band energies (14 atoms, 216 k-points, bands at 202 k-points): 23 s on 16 vCPUs (AMD EPYC).", "Together these used 20 vCPU-minutes."]}}